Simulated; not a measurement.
{"formula": "ZnO", "space_group": "P6_3mc", "property": "the phonon spectrum, its stability, and the vibrational entropy and zero-point energy", "method": {"name": "harmonic phonons, starting from the crystal as relaxed in r²SCAN", "program": "dft", "settings": {"functional": "r2SCAN"}, "run_in": "r²SCAN", "as_run": ["Harmonic phonons with r²SCAN, by frozen waves at 8 distinct wavevectors, interpolated by phonopy from a superlattice that is at least 10 Å across. The LO–TO splitting is from Born charges and ε∞ found by perturbation theory with r²SCAN."], "by_quantity": ["standard entropy: r²SCAN, harmonic, at 298 K", "heat capacity: r²SCAN, harmonic, at constant volume, at 298 K", "highest phonon at Γ without LO–TO splitting: r²SCAN, harmonic"], "in_general": "Force constants come from frozen waves, after relaxing the crystal again if the functional is another, and the LO–TO splitting from Born charges. Anharmonicity is left out, so a structure that heat keeps stable can have imaginary modes. Soft modes depend strongly on the cell, and therefore on the functional. Nine in ten simple crystals' entropies lie within 6% of measured ones (76 tests; CRC Handbook; Robie and Hemingway, 1995). The DFT code gives the forces and Born charges. Our own scripts find the force constants and frequencies at the calculated wavevectors. phonopy interpolates between them, and the scripts sum over its modes."}, "notes": ["Harmonic phonons with r²SCAN, by frozen waves at 8 distinct wavevectors, interpolated by phonopy from a superlattice that is at least 10 Å across. The LO–TO splitting is from Born charges and ε∞ found by perturbation theory with r²SCAN.", "Dispersion: every mode's frequency in cm⁻¹ along three lines from Γ, in the reciprocal axes of the conventional cell, up to the wave that doubles the primitive cell. A point with * is interpolated. At ζ = 0 the modes have the field of a long wave along that line."], "values": {"has_no_imaginary_phonon_by_r²SCAN": true, "lowest_optical_phonon_at_Γ_(negative_if_imaginary)_by_r²SCAN_in_cm⁻¹": 92, "highest_phonon_at_Γ_without_the_LO_shift_by_r²SCAN_in_cm⁻¹": 543, "lowest_phonon_among_the_waves_that_double_the_cell_(negative_if_imaginary)_by_r²SCAN_in_cm⁻¹": 70, "most_imaginary_phonon_(negative_or_0_if_there_is_none)_by_r²SCAN_in_cm⁻¹": 0, "top_of_the_phonon_spectrum_by_r²SCAN_in_cm⁻¹": 567, "mean_phonon_frequency_by_r²SCAN_in_cm⁻¹": 318, "ratio_of_the_lowest_phonon_gap's_upper_edge_to_its_lower_(1_if_there_is_no_gap)_by_r²SCAN": 1.4, "zero-point_energy_by_r²SCAN_in_meV_per_atom": 59.2, "vibrational_entropy_at_298_K_by_r²SCAN_in_J/(K·mol_of_atoms)": 22.0, "harmonic_heat_capacity_at_298_K_by_r²SCAN_in_J/(K·mol_of_atoms)": 19.9}, "structure": {"cell": {"a": 3.236, "c": 5.21}, "sites": [["Zn", "2b", "1/3", "2/3", 0], ["O", "2b", "1/3", "2/3", 0.3798]], "relaxed_in": "r²SCAN", "starting_structure": "a measured one from the Crystallography Open Database"}, "notes_on_the_results": {"notes": ["Stability: no mode is imaginary at the wavevectors that were calculated, and the interpolation finds none between them, though it can miss a weak instability to a uniform strain.", "At Γ the optical modes are at 92 (×2), 259, 375, 398 (×2), 430 (×2) and 543 cm⁻¹. That is without the field of a longitudinal wave, with which the highest is 567 cm⁻¹. No mode elsewhere is higher.", "On the zone's boundary, where a wave doubles the cell, the lowest mode at each point is 70 cm⁻¹ at A, 86 cm⁻¹ at M and 110 cm⁻¹ at L. The softest has 83% of its kinetic energy on Zn and 17% on O, and moves the atoms mostly perpendicular to c. Zn moves furthest.", "Branches, with each element's share of their kinetic energy: 6 from 0 to 268 cm⁻¹ (91% Zn); 6 from 375 to 567 cm⁻¹ (91% O). The gap between them is 107 cm⁻¹ wide, and the frequency of its upper edge is 1.40 times that of its lower edge.", "The mean frequency is 318 cm⁻¹. By element it is 185 for Zn and 451 for O. At 298 K the root-mean-square displacement along one axis, averaged over all directions, is 0.087 Å for Zn and 0.084 Å for O.", "The zero-point energy is 59.2 meV per atom, and the vibrational free energy, with it, is 27 meV per atom at 298 K, −68 at 600 K and −251 at 1000 K. At 298 K the entropy is 22.0 and the heat capacity at constant volume 19.9 J/(K·mol of atoms), which is 80% of 3R. These leave out anharmonicity and thermal expansion.", "Along (ζ, 0, 0), ζ = 0: 0 (×3), 92 (×2), 259, 375, 398, 430 (×2), 543, 567; ζ = 1/8*: 39, 42, 88, 101, 123, 252, 381, 407, 439, 451, 538, 566; ζ = 1/4*: 71, 76, 116, 160, 169, 242, 398, 423, 457, 491, 525, 563; ζ = 3/8*: 83, 108, 128, 175, 214, 249, 421, 432, 471, 502, 524, 554; ζ = 1/2: 86, 124, 133, 168, 234, 256, 434, 435, 477, 491, 536, 547.", "Along (ζ, ζ, 0), ζ = 0: as above; ζ = 1/6: 86, 90, 133, 168, 177, 240, 405, 431, 466, 499, 520, 560; ζ = 1/4*: 120, 123, 162, 164, 220, 243, 434, 458, 490, 494, 523, 545; ζ = 1/3: 142, 144 (×2), 182, 233 (×2), 463 (×2), 480, 520 (×2), 525; ζ = 1/2: 86, 124, 133, 168, 234, 256, 434, 435, 477, 491, 536, 547.", "Along (0, 0, ζ), ζ = 0: 0 (×3), 92 (×2), 259, 398 (×2), 430 (×2), 543, 556; ζ = 1/8*: 20 (×2), 52, 91 (×2), 254, 399 (×2), 429 (×2), 544, 556; ζ = 1/4*: 39 (×2), 87 (×2), 101, 240, 403 (×2), 425 (×2), 547, 555; ζ = 3/8*: 56 (×2), 80 (×2), 146, 216, 408 (×2), 420 (×2), 550, 554; ζ = 1/2: 70 (×4), 185 (×2), 414 (×4), 552 (×2)."]}, "run_times": {"this_calculation": ["r²SCAN single point, 15 runs: from 5 s (4 atoms, 648 k-points) to 67 s (8 atoms, 324 k-points) on 4 vCPUs (Intel Xeon), summing to 10 min.", "r²SCAN single point, 9 runs: from 12 s (12 atoms, 6×6×6 k-mesh) to 54 s (24 atoms, 108 k-points) on 16 vCPUs (Intel Xeon), summing to 4.1 min.", "r²SCAN DFPT permittivity and Born charges with their ground state (4 atoms, 600 k-points, 1,568-point k-mesh for the field's response in a reduced basis): 1.7 min on 4 vCPUs (Intel Xeon).", "phonopy, phonon spectrum and thermal properties from given force constants (4 atoms): 2 s on 4 vCPUs (Intel Xeon).", "phonopy, phonon dispersion from given force constants (4 atoms): 1 s on 4 vCPUs (Intel Xeon).", "Together these used 1.9 vCPU-hours."]}}